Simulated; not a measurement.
{"material": "amorphous SiO₂/largely crystalline HfO₂ with an oxide layer of 50% Gd and 50% Y", "family": "dipole layers between amorphous silica and largely crystalline hafnia", "design": {"dopant": "Y", "codopant": "Gd", "share": 50}, "added_cations_1e14_per_cm2": {"Gd": 3.63, "Y": 3.63}, "method": "Learned potentials made this structure. NEP89 quenched the two films, and PET-MAD relaxed them, and then, with every mass set to 25 u, melted the middle of the stack at 5000 K, held it at 3200 K for 4.5 ps, cooled it to 1400 K in 9 ps and then to 100 K, and relaxed it. r²SCAN in VASP at 420 eV (PAW, Γ point, dipole correction) then relaxed it for up to 12 steps, towards 0.12 eV/Å. Atoms tagged 0 stayed where the potentials put them, and those tagged 2 moved as one body. A threshold shift is the vacuum step of a blank, which is the same stack with a layer of HfO₂, less this stack's. The learned potential is poor for open 4f shells, so it melted Y in place of Gd, and only the DFT relaxation tells the two apart. There Gd is trivalent, with its 4f electrons held in the core, so their levels are left out of the gap. Our DFT code has no PAW file of Eu, Gd or Yb with 4f in the core, so VASP calculated these cells. The undoped ones are our DFT code's.", "check_against_measurements": "This method missed its check: for six elements, differences between mean shifts were 0.32 V off, where 0.25 was allowed and predicting no change gives 0.44. That supports a large change's direction, and not its size. The other quantities are unchecked. Measured with Gd alone, in other stacks: about −0.35 V from a cap of unknown dose, though +0.11 V without the gate's silicon overlayer (Caraveo-Frescas et al., Applied Physics Letters, 2012). Measured with Y alone, in other stacks: −0.14 V for 0.1 nm of its oxide, and −0.22 V for 0.7 nm (Zheng et al., IEEE Transactions on Electron Devices, 2022).", "limits": "There is no silicon channel, gate metal or fixed charge, and the layer was put at the interface by hand. The potentials have no explicit long-range electrostatics. PET-MAD's energies favour large dipoles more than r²SCAN's do, so it probably exaggerates differences between layers. The slab's free faces can set its gap. The melt's height is fixed by an assumed volume for each oxide, which the added thickness mostly repeats.", "note": "This is one small glass. Its step scatters from glass to glass by 0.6 to 1.2 V, depending on the layer, so only the mean of many is a prediction. A state's shares are of its weight inside VASP's PAW spheres, and another division would give other shares.", "zero_of_the_shifts": "The blank only adds HfO₂ to HfO₂, which should shift nothing, yet its vacuum step lies 0.26 ± 0.05 V from that of the stack with no layer, for an unknown cause. So the zero of these shifts is unsure by about that much, and those from the blank were mostly more negative than the measured ones.", "threshold_shift_of_all_cells_V": {"mean": -0.5, "standard_error": 0.072, "cells": 128, "mean_from_the_stack_with_no_layer": -0.236}, "r2SCAN": {"vacuum_step_hafnia_less_silica_eV": -0.087, "slab_gap_eV": 4.091, "highest_filled_state_shares": {"Si": 0.0, "O": 0.94, "Hf": 0.06, "Y": 0.0, "Gd": 0.0}, "lowest_empty_state_shares": {"Si": 0.3, "O": 0.41, "Hf": 0.02, "Y": 0.12, "Gd": 0.15}, "threshold_shift_V": -1.453, "largest_force_left_eV_per_angstrom": 0.791, "dopants": {"Gd": {"effective_coordination_number": 5.97, "oxygen_bond_angstrom": 2.312, "share_of_its_oxygens_on_Si": 0.43, "share_of_its_oxygens_on_Hf": 0.71}, "Y": {"effective_coordination_number": 5.74, "oxygen_bond_angstrom": 2.27, "share_of_its_oxygens_on_Si": 0.38, "share_of_its_oxygens_on_Hf": 0.71}}, "Si_O_Si_bridges": 41, "oxygens_on_one_Si": 14, "O_O_bonds": 0}, "structure_from_the_learned_potentials": {"cell_angstrom": [10.5, 10.5, 30.0], "elements": "Si O Si O O O O Si Si Si O Si Si O O O O O Si O O O Si Si O O Si O O Si Si O Si O O O O O Si O O Si O O O O O Si Si O O O O Si Si O O O O O O Si Si O O O O Si O Si O O O Hf Hf O Hf Hf O Hf Hf O O O O O O O O O Hf Hf Hf O O O O O O O Hf Hf Hf Hf O O O O Hf O O O Hf O O Hf O O O O O Hf O O O O O Hf O O O O Hf O Hf Hf Hf Hf O O O O O Hf Y Y O O O O O O O Gd O Gd O Y O Gd Y O Gd O", "tags": "11111001000011011001110101010110000100111000010100101100000111001011101122211121121121111122211112121112121211111212221211212212111211111211122111111111111111111111", "positions_angstrom": [[6.653, 5.564, 9.946], [0.623, 0.139, 12.589], [1.3, 3.839, 10.768], [4.949, 3.75, 13.278], [7.196, 1.031, 9.831], [4.228, 0.771, 6.277], [3.615, 0.023, 8.632], [0.485, 6.588, 10.353], [8.544, 1.323, 6.393], [1.654, 8.799, 6.898], [7.317, 7.693, 6.375], [6.32, 3.353, 6.43], [0.835, 2.708, 16.994], [7.065, 3.981, 9.868], [10.498, 6.438, 8.819], [7.551, 6.132, 11.183], [2.151, 6.866, 10.358], [3.289, 8.769, 6.728], [4.272, 9.977, 7.247], [7.28, 8.463, 12.132], [0.515, 2.563, 11.432], [1.478, 3.972, 17.805], [1.027, 1.058, 6.109], [6.425, 2.486, 9.53], [3.034, 5.487, 8.294], [5.136, 2.56, 10.556], [7.544, 6.204, 7.017], [0.393, 5.161, 11.245], [8.376, 9.32, 8.258], [4.703, 2.546, 12.137], [8.621, 3.306, 15.412], [3.107, 3.1, 7.404], [0.102, 6.146, 7.239], [7.594, 2.522, 5.845], [7.888, 10.376, 5.978], [8.622, 1.726, 14.903], [9.104, 5.886, 6.71], [1.35, 9.315, 8.439], [5.2, 0.554, 14.136], [9.711, 0.302, 10.299], [9.865, 7.526, 11.1], [2.081, 4.222, 7.939], [1.308, 1.248, 7.714], [0.946, 4.78, 6.931], [2.177, 1.953, 5.33], [5.542, 1.258, 12.732], [8.712, 1.345, 8.038], [6.021, 8.378, 13.221], [7.343, 9.203, 6.978], [6.665, 4.953, 6.437], [1.719, 2.001, 15.713], [1.139, 9.95, 5.85], [6.244, 7.142, 14.24], [3.351, 5.717, 9.926], [8.544, 0.18, 9.162], [5.803, 9.532, 7.369], [6.145, 2.661, 7.908], [0.892, 7.412, 6.589], [7.179, 6.339, 8.596], [0.609, 1.224, 17.657], [1.19, 3.635, 9.171], [0.455, 0.93, 11.189], [2.012, 0.276, 8.826], [4.918, 3.121, 5.592], [3.146, 2.255, 12.468], [10.025, 1.533, 5.748], [1.812, 0.631, 10.356], [8.418, 7.284, 11.973], [2.851, 4.43, 10.852], [3.613, 2.255, 6.103], [4.985, 5.863, 10.117], [8.992, 7.002, 13.452], [2.011, 9.603, 22.821], [9.017, 7.932, 23.951], [0.278, 5.495, 22.342], [0.238, 6.259, 20.252], [9.027, 2.595, 21.713], [2.487, 0.1, 16.774], [9.026, 4.506, 22.848], [7.515, 0.152, 15.848], [5.543, 8.02, 20.335], [7.267, 6.687, 24.079], [7.036, 8.879, 16.609], [7.281, 1.078, 21.56], [5.515, 1.54, 23.525], [2.099, 1.523, 19.93], [3.682, 8.893, 20.561], [9.111, 9.589, 15.224], [3.806, 1.221, 17.709], [3.705, 8.987, 16.475], [3.758, 0.204, 23.358], [7.259, 0.204, 23.369], [5.514, 7.94, 23.944], [0.434, 8.903, 20.506], [3.783, 3.551, 21.254], [5.834, 1.284, 15.428], [5.648, 4.25, 18.564], [3.769, 9.126, 24.661], [7.407, 1.017, 17.612], [9.017, 1.536, 23.541], [0.321, 0.367, 19.599], [3.14, 2.985, 14.418], [3.832, 0.333, 19.604], [3.778, 5.498, 22.341], [3.511, 6.118, 20.38], [2.016, 1.54, 23.523], [7.303, 6.345, 20.388], [2.006, 7.033, 22.144], [7.238, 5.458, 18.544], [3.923, 1.015, 21.556], [2.08, 9.754, 18.592], [8.996, 7.09, 18.332], [2.022, 2.578, 21.718], [5.528, 4.512, 22.838], [1.912, 6.764, 18.272], [0.256, 0.202, 23.368], [5.508, 7.032, 22.138], [3.767, 6.685, 24.082], [4.115, 6.368, 16.399], [0.263, 9.122, 24.669], [7.204, 3.645, 16.128], [7.494, 0.393, 19.563], [7.257, 9.125, 24.67], [1.834, 4.295, 14.16], [2.026, 4.51, 22.84], [0.268, 6.681, 24.088], [7.282, 3.613, 21.255], [7.282, 5.496, 22.341], [0.256, 1.033, 21.568], [0.027, 6.358, 16.159], [9.09, 1.655, 19.835], [5.516, 9.605, 22.809], [5.341, 8.005, 17.095], [9.142, 9.745, 19.037], [10.494, 5.634, 18.202], [9.092, 7.962, 20.167], [5.544, 2.574, 21.694], [2.013, 7.935, 23.95], [5.6, 1.561, 19.691], [0.293, 3.586, 21.298], [7.294, 8.995, 20.537], [9.02, 7.029, 22.143], [9.011, 9.599, 22.824], [2.052, 7.698, 20.14], [2.515, 9.182, 13.226], [5.654, 2.401, 17.411], [6.227, 9.755, 14.18], [1.787, 7.298, 13.882], [9.958, 3.284, 16.386], [3.612, 0.436, 14.443], [8.945, 4.487, 18.586], [8.93, 4.391, 14.288], [5.38, 9.477, 18.76], [2.121, 7.398, 16.031], [4.24, 3.648, 16.001], [10.495, 0.576, 14.627], [6.88, 6.286, 16.702], [8.513, 7.461, 15.699], [4.523, 8.592, 12.688], [3.661, 5.173, 18.315], [5.715, 5.097, 15.104], [1.431, 9.6, 15.313], [0.227, 5.61, 13.827], [5.364, 6.864, 18.73]]}, "structure_after_r2SCAN": {"cell_angstrom": [10.5, 10.5, 30.0], "elements": "Si O Si O O O O Si Si Si O Si Si O O O O O Si O O O Si Si O O Si O O Si Si O Si O O O O O Si O O Si O O O O O Si Si O O O O Si Si O O O O O O Si Si O O O O Si O Si O O O Hf Hf O Hf Hf O Hf Hf O O O O O O O O O Hf Hf Hf O O O O O O O Hf Hf Hf Hf O O O O Hf O O O Hf O O Hf O O O O O Hf O O O O O Hf O O O O Hf O Hf Hf Hf Hf O O O O O Hf Y Y O O O O O O O Gd O Gd O Y O Gd Y O Gd O", "tags": "11111001000011011001110101010110000100111000010100101100000111001011101122211121121121111122211112121112121211111212221211212212111211111211122111111111111111111111", "positions_angstrom": [[6.675, 5.507, 9.932], [0.651, 0.027, 12.497], [1.311, 3.784, 10.704], [5.09, 3.483, 13.106], [7.187, 0.997, 9.815], [4.228, 0.771, 6.277], [3.615, 0.023, 8.632], [0.514, 6.567, 10.346], [8.544, 1.323, 6.393], [1.654, 8.799, 6.898], [7.317, 7.693, 6.375], [6.32, 3.353, 6.43], [1.063, 2.228, 16.655], [7.026, 3.916, 9.863], [10.498, 6.438, 8.819], [7.66, 5.963, 11.135], [2.173, 6.862, 10.344], [3.289, 8.769, 6.728], [4.272, 9.977, 7.247], [7.327, 8.286, 11.976], [0.509, 2.553, 11.436], [1.639, 3.476, 17.488], [1.027, 1.058, 6.109], [6.398, 2.434, 9.506], [3.034, 5.487, 8.294], [5.038, 2.46, 10.417], [7.544, 6.204, 7.017], [0.396, 5.097, 11.151], [8.376, 9.32, 8.258], [4.654, 2.338, 11.995], [8.731, 2.847, 15.079], [3.107, 3.1, 7.404], [0.102, 6.146, 7.239], [7.594, 2.522, 5.845], [7.888, 10.376, 5.978], [8.585, 1.339, 14.434], [9.104, 5.886, 6.71], [1.35, 9.315, 8.439], [5.143, 0.198, 13.827], [9.719, 0.312, 10.274], [9.905, 7.488, 11.104], [2.081, 4.222, 7.939], [1.308, 1.248, 7.714], [0.946, 4.78, 6.931], [2.177, 1.953, 5.33], [5.386, 0.946, 12.424], [8.712, 1.345, 8.038], [5.926, 8.058, 12.868], [7.343, 9.203, 6.978], [6.665, 4.953, 6.437], [2.082, 1.688, 15.428], [1.139, 9.95, 5.85], [6.026, 6.722, 13.739], [3.376, 5.712, 9.927], [8.544, 0.18, 9.162], [5.803, 9.532, 7.369], [6.145, 2.661, 7.908], [0.892, 7.412, 6.589], [7.179, 6.339, 8.596], [0.79, 0.697, 17.172], [1.189, 3.565, 9.125], [0.458, 0.91, 11.18], [2.012, 0.276, 8.826], [4.918, 3.121, 5.592], [3.097, 2.223, 12.446], [10.025, 1.533, 5.748], [1.82, 0.671, 10.336], [8.477, 7.13, 11.952], [2.847, 4.402, 10.808], [3.613, 2.255, 6.103], [5.011, 5.827, 10.106], [9.02, 6.738, 13.42], [2.304, 8.981, 22.339], [9.31, 7.31, 23.469], [0.571, 4.873, 21.861], [0.562, 5.678, 19.829], [9.322, 1.978, 21.254], [2.789, -0.478, 16.288], [9.32, 3.884, 22.367], [7.532, -0.253, 15.352], [5.758, 7.438, 19.902], [7.561, 6.065, 23.597], [7.176, 8.485, 16.162], [7.573, 0.45, 21.092], [5.808, 0.918, 23.044], [2.331, 0.971, 19.457], [3.925, 8.337, 20.132], [9.237, 9.304, 14.961], [4.059, 0.667, 17.294], [3.924, 8.417, 16.009], [4.051, -0.418, 22.876], [7.552, -0.418, 22.888], [5.808, 7.318, 23.463], [0.69, 8.321, 20.025], [4.069, 2.966, 20.779], [5.858, 0.984, 15.041], [5.994, 3.732, 18.326], [4.063, 8.504, 24.179], [7.584, 0.489, 17.163], [9.311, 0.914, 23.06], [0.588, -0.221, 19.129], [3.305, 3.001, 14.38], [4.056, -0.234, 19.152], [4.071, 4.876, 21.86], [3.862, 5.622, 19.944], [2.31, 0.918, 23.042], [7.665, 5.717, 19.922], [2.299, 6.411, 21.663], [7.573, 4.894, 18.056], [4.154, 0.446, 21.097], [2.35, 9.239, 18.149], [9.293, 6.576, 17.946], [2.318, 1.973, 21.264], [5.821, 3.89, 22.356], [2.231, 6.249, 17.83], [0.55, -0.42, 22.886], [5.801, 6.41, 21.657], [4.06, 6.063, 23.6], [4.498, 5.865, 16.003], [0.556, 8.5, 24.188], [7.48, 3.226, 16.035], [7.762, -0.185, 19.097], [7.55, 8.503, 24.188], [2.189, 4.511, 14.454], [2.32, 3.888, 22.358], [0.561, 6.059, 23.606], [7.576, 2.979, 20.82], [7.576, 4.874, 21.859], [0.529, 0.41, 21.094], [0.28, 5.892, 15.839], [9.358, 1.064, 19.366], [5.81, 8.983, 22.327], [5.581, 7.515, 16.689], [9.39, 9.17, 18.559], [10.824, 5.144, 17.84], [9.323, 7.408, 19.78], [5.832, 1.973, 21.231], [2.307, 7.313, 23.468], [5.86, 0.977, 19.28], [0.58, 2.971, 20.837], [7.53, 8.402, 20.056], [9.314, 6.407, 21.661], [9.304, 8.977, 22.342], [2.326, 7.139, 19.707], [2.439, 8.87, 12.836], [5.876, 1.92, 17.133], [6.151, 9.392, 13.873], [1.709, 6.971, 13.358], [10.256, 2.647, 15.75], [3.607, -0.092, 14.172], [9.305, 3.954, 18.078], [8.846, 4.012, 13.985], [5.584, 8.916, 18.337], [2.472, 6.677, 15.448], [4.552, 3.315, 15.869], [10.638, 0.336, 14.611], [7.248, 5.912, 16.282], [8.968, 7.264, 15.741], [4.488, 8.36, 12.223], [4.014, 4.653, 17.888], [6.127, 4.759, 14.739], [1.51, 9.109, 15.005], [0.209, 5.218, 13.614], [5.706, 6.32, 18.288]]}, "run_times": ["melt and quench of 2 cells with the learned potential PET-MAD, 64 runs (164 atoms): 1,919 to 4,267 s each on 4 vCPUs (AMD EPYC, Intel Xeon).", "r²SCAN relaxation in VASP, 128 runs (164 atoms): 941 to 3,904 s each on 16 vCPUs (AMD EPYC, Intel Xeon).", "HSE06 single point in VASP, 4 runs (164 atoms): 1,253 to 2,311 s each on 16 vCPUs (AMD EPYC, Intel Xeon)."]}